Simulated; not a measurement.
{"property": "formation energy and charge levels of a defect in a 2D semiconductor or insulator", "host": "monolayer MoS₂ (2H)", "formula": "MoS2", "defect": "Si on a site of S", "symbol": "Si_S", "series": ["Atoms on a site of S, in monolayer MoS₂, with what is put in changing", "Monolayers with Si on the site of an anion, with the host changing", "Si_S in monolayer MoS₂, with the biaxial strain changing"], "method": "Plane-wave PAW DFT in our DFT code, on a free-standing monolayer that repeats only in its plane, with no symmetry and no vibrations. r²SCAN+rVV10 made 79 rough relaxations in a cell of 48 sites at one k-point, from different sites, remade bonds, random moves and net spins, and from the lowest neutral shapes among 120 relaxations in the learned potential PET-MAD and in another. r²SCAN+rVV10 relaxed the lowest few at each charge in the main cell of 108 sites at Γ, and HSE06, which has no dispersion here, relaxed the lowest few of those, and each charge's shape at the next. r²SCAN+rVV10 also tried HSE06's lowest. rev-vdW-DF2 relaxed only r²SCAN+rVV10's lowest, or failing that HSE06's. Each of these three functionals has its own lattice, which is held. Forces were brought under 0.025 eV/Å. The charges from −2 to +2 were tried. The screened hybrid is a single point on HSE06's structure. It is r²SCAN with a share of exact exchange that follows the sheet's calculated screening, from 6% at short range to 100% at long range. Spin–orbit coupling is only in the values that name it, which are single points with any moment along the normal. Each listed charge's lowest state in the main cell was tested by our DFT code's search for lower electronic states. A charged cell is corrected to a lone defect by our own form of the dielectric-slab correction (after Komsa and others, Phys. Rev. X 4, 031044), with r²SCAN+rVV10's static polarisabilities and the far atoms' potentials.", "lab_check_and_known_error": "This kind missed its lab check for levels, sites and ionisation energies, and passed it for the type of doping. The levels were measured by tunnelling in Mo and W dichalcogenides on substrates, while these sheets are free, and are themselves uncertain by 0.1 to 0.35 eV. With spin–orbit shifts added, HSE06's one-electron levels missed 21 measured depths by 0.30 eV on average (14% of the gap, against a mark of 10%), mostly by being shallower, and ordered 87% of clearly different pairs rightly. Its charge transition levels missed 12 by 0.29 eV (15%), the screened hybrid's by 0.27 (14%), and both ordered only 55% rightly. HSE06 had the measured type of doping in 24 of 26 cases, and the site, shape or spin in 10 of 14, some of them measured on thicker crystals, and two hosts' ionisation energies missed by 3% on average. Before doubtful measurements were set aside those were 25 of 29, 10 of 15 and, for three hosts, 6%. No formation energy was checked against a measurement. In r²SCAN+rVV10, and mostly in Mo and W dichalcogenides, a cell about twice as large moved formation energies and levels by 0.02 eV on average (under 1% of the mean energy or gap), though a shallow carrier's can move by 0.2. In that functional VASP repeated 49 formation energies to 0.02 eV on average (0.7% of their mean size), and 99 levels to under 0.01 eV (0.3% of the gap). In 59 cases from across this kind, a search with three times the starts found an HSE06 state that was over 0.1 eV lower (4% of a typical gap) at 10 of 195 charges, by up to 0.85 eV, though at none in a Mo or W dichalcogenide.", "definitions": "A defect counts as named while its guests stay near their sites and no other atom leaves its own by most of a bond. Other defects of the same atoms, such as swaps, weren't searched in full. Charge transition levels are thermodynamic, between the lowest shapes and spins found at each charge, and include the weakly screened energy of charging a sheet in vacuum. Of the band gaps, only the screened hybrid's and G₀W₀'s have that energy too, so a level just beyond another method's edge (a negative depth) can be inside a free sheet's gap. The screened hybrid's depths can be a few tenths of an eV too large, as its gap is mostly wider than G₀W₀'s and lacks spin–orbit coupling. A substrate or a dielectric would narrow the gap, and make donors and acceptors shallower. A carrier spreads over the cell if its mean weight on the outer half of the atoms is over 60% of that on all. A charge that is only such a carrier isn't counted, and a method that doesn't hold a charge has no value for its levels. A defect that is positive at mid-gap acts as a donor, and one that is negative as an acceptor, while a neutral one may still be a deep trap. There two charges are given where a level lies within 0.1 eV, and a neutral defect's spread carrier counts as given up. The screening length is 2π times the in-plane polarisability. One-electron levels are Kohn–Sham eigenvalues above that method's valence band, aligned by the far atoms with no charge correction. They're among the ten bands on either side of the last filled one, less those that spread over the cell. Without spin or spin–orbit coupling each holds two electrons. HSE06's solid reservoirs have r²SCAN+rVV10's cells, which are scaled to its own minimum unless they hold layers, chains or molecules. In a limit that is rich in one of the host's elements, the monolayer sets the other's, and no further compound is considered. A method in which the monolayer is unstable against its elements has no such limits. Heights count from the bent sheet, and nearest atoms are in Å from the defect's middle, with z along the normal. Moments are Hirshfeld's. A small v is a vacancy.", "notes": ["Si_S(+1) is counted, in r²SCAN+rVV10 and the runs that start from it, with a net spin of 3 μB and another shape. There: One Si lies 0.14 Å outwards from a site of S, with 3 Mo at 2.52 Å."], "host_values": {"lattice_constants_Å": {"HSE06": [3.15], "r²SCAN+rVV10": [3.172], "rev-vdW-DF2": [3.17]}, "bonds_in_HSE06_Å": {"Mo–S": [2.39]}, "band_gap_eV": {"HSE06": 2.22, "screened hybrid": 2.75, "r²SCAN+rVV10": 1.77, "rev-vdW-DF2": 1.73, "r²SCAN+rVV10 with spin–orbit coupling": 1.73, "G₀W₀ from r²SCAN, on HSE06's structure": 2.49}, "valence_band_from_the_vacuum_eV": {"HSE06": -6.38, "screened hybrid": -6.66, "r²SCAN+rVV10": -6.16, "rev-vdW-DF2": -6.16, "r²SCAN+rVV10 with spin–orbit coupling": -6.12}, "static_screening_length_in_r²SCAN+rVV10_Å": 42.2, "formation_energy_eV_per_formula_unit": {"HSE06": -2.92, "r²SCAN+rVV10": -2.78, "rev-vdW-DF2": -2.68}}, "formation_energy_when_neutral_eV": {"from diamond-structure Si and α-S": {"HSE06": 3.69, "r²SCAN+rVV10": 3.76, "rev-vdW-DF2": 3.55}, "on the two limits": "They are lower bounds, since a guest's own compounds with the host's elements may form first, which can raise them by several eV.", "Mo-rich, with Si from diamond-structure Si": {"HSE06": 2.23, "r²SCAN+rVV10": 2.37, "rev-vdW-DF2": 2.21}, "S-rich, with Si from diamond-structure Si": {"HSE06": 3.69, "r²SCAN+rVV10": 3.76, "rev-vdW-DF2": 3.55}}, "charge_with_the_Fermi_level_at_mid_gap": {"HSE06": "0 or -1", "screened hybrid": "-1", "r²SCAN+rVV10": "0 or -1", "rev-vdW-DF2": "0 or -1"}, "charges_stable_within_the_gap": {"HSE06": [0, -1], "screened hybrid": [1, 0, -1]}, "charge_transition_levels": [{"transition": "(+2/+1)", "caution": "Some of these results are doubtful; see the notes after them.", "from_the_vacuum_eV": {"HSE06": -6.82, "screened hybrid": -6.81, "r²SCAN+rVV10": -6.81, "rev-vdW-DF2": -6.73, "r²SCAN+rVV10 with spin–orbit coupling": -6.82}, "above_the_valence_band_eV": {"HSE06": -0.44, "screened hybrid": -0.15, "r²SCAN+rVV10": -0.65, "rev-vdW-DF2": -0.57, "r²SCAN+rVV10 with spin–orbit coupling": -0.69}, "below_the_conduction_band_eV": {"HSE06": 2.66, "screened hybrid": 2.9, "r²SCAN+rVV10": 2.42, "rev-vdW-DF2": 2.29, "r²SCAN+rVV10 with spin–orbit coupling": 2.42}, "notes_on_the_results": {"caution": ["At the charge +1, r²SCAN+rVV10 has another shape or spin than HSE06, and rev-vdW-DF2 starts from that."]}}, {"transition": "(+1/0)", "caution": "Some of these results are doubtful; see the notes after them.", "from_the_vacuum_eV": {"HSE06": -6.47, "screened hybrid": -6.37, "r²SCAN+rVV10": -6.5, "rev-vdW-DF2": -6.53, "r²SCAN+rVV10 with spin–orbit coupling": -6.49}, "above_the_valence_band_eV": {"HSE06": -0.1, "screened hybrid": 0.29, "r²SCAN+rVV10": -0.34, "rev-vdW-DF2": -0.37, "r²SCAN+rVV10 with spin–orbit coupling": -0.36}, "below_the_conduction_band_eV": {"HSE06": 2.32, "screened hybrid": 2.46, "r²SCAN+rVV10": 2.11, "rev-vdW-DF2": 2.1, "r²SCAN+rVV10 with spin–orbit coupling": 2.09}, "notes_on_the_results": {"caution": ["At the charge +1, r²SCAN+rVV10 has another shape or spin than HSE06, and rev-vdW-DF2 starts from that."]}}, {"transition": "(0/-1)", "from_the_vacuum_eV": {"HSE06": -5.32, "screened hybrid": -5.41, "r²SCAN+rVV10": -5.35, "rev-vdW-DF2": -5.29, "r²SCAN+rVV10 with spin–orbit coupling": -5.35}, "above_the_valence_band_eV": {"HSE06": 1.05, "screened hybrid": 1.25, "r²SCAN+rVV10": 0.81, "rev-vdW-DF2": 0.87, "r²SCAN+rVV10 with spin–orbit coupling": 0.78}, "below_the_conduction_band_eV": {"HSE06": 1.17, "screened hybrid": 1.5, "r²SCAN+rVV10": 0.96, "rev-vdW-DF2": 0.86, "r²SCAN+rVV10 with spin–orbit coupling": 0.95}}, {"transition": "(-1/-2)", "from_the_vacuum_eV": {"HSE06": -3.73, "screened hybrid": -3.72, "r²SCAN+rVV10": -3.75, "rev-vdW-DF2": -3.94, "r²SCAN+rVV10 with spin–orbit coupling": -3.75}, "above_the_valence_band_eV": {"HSE06": 2.65, "screened hybrid": 2.94, "r²SCAN+rVV10": 2.41, "rev-vdW-DF2": 2.22, "r²SCAN+rVV10 with spin–orbit coupling": 2.38}, "below_the_conduction_band_eV": {"HSE06": -0.43, "screened hybrid": -0.19, "r²SCAN+rVV10": -0.65, "rev-vdW-DF2": -0.5, "r²SCAN+rVV10 with spin–orbit coupling": -0.65}}], "agreement_of_the_methods": "HSE06, r²SCAN+rVV10 and rev-vdW-DF2 agree on the sign of the formation energy from the elements, and span 0.21 eV, or 6% of the largest. HSE06, screened hybrid, r²SCAN+rVV10 and rev-vdW-DF2 agree on its charge at mid-gap, though a level lies close to there. From the vacuum, the 4 functionals' (+2/+1) levels span 0.09 eV, or 4% of HSE06's gap. From the vacuum, the 4 functionals' (+1/0) levels span 0.16 eV, or 7% of HSE06's gap. From the vacuum, the 4 functionals' (0/-1) levels span 0.12 eV, or 5% of HSE06's gap. From the vacuum, the 4 functionals' (-1/-2) levels span 0.22 eV, or 10% of HSE06's gap.", "states": [{"charge": 2, "method": "HSE06", "net_spin_μB": 0, "structure": "One Si lies 0.89 Å outwards and 1.10 Å sideways from a site of S, with 2 S at 2.36 Å and 1 Mo at 2.64 Å. From it, that site's other neighbours are 2 Mo at 3.52 Å.", "Bader_charges_e": ["Si +0.85"], "one_electron_levels_in_the_gap_eV": {"HSE06": ["1.04: empty, 66% on Mo, 30% on S", "1.22: empty, 62% on Mo, 30% on S, 8% on Si", "1.93: empty, 50% on Mo, 31% on S, 19% on Si", "2.11: empty, 63% on Mo, 30% on S, 7% on Si"], "r²SCAN+rVV10 with spin–orbit coupling": ["0.56 (×2): empty", "0.72 (×2): empty", "1.40 (×2): empty", "1.56 (×2): empty"]}, "charge_correction_eV": 3.1, "nearest_atoms": ["Si 0.48 0.28 2.40", "S 2.59 -0.29 1.52", "S 1.04 2.39 1.52", "Mo -0.46 -2.06 -0.07", "Mo -2.01 0.63 -0.07", "Mo 1.07 0.62 -0.15", "S -3.56 -0.27 1.50", "S -2.01 -2.94 1.50", "S -2.03 2.40 1.52", "S 1.06 -2.96 1.52", "S -0.49 -0.28 -1.64"], "next_states_found": [{"higher_by_eV": {"HSE06": 0.04}, "net_spin_μB": 0, "structure": "One Si lies 0.84 Å outwards and 1.07 Å sideways from a site of S, with 2 S at 2.36 Å and 2 Mo at 2.88 Å. From it, that site's other neighbours are 1 Mo at 3.76 Å."}, {"higher_by_eV": {"HSE06": 0.44}, "net_spin_μB": 2, "structure": "One Si lies 0.37 Å outwards and 1.05 Å sideways from a site of S, with 2 S at 2.30 Å and 3 Mo at 2.56 (×2) and 3.18 Å. From it, that site's other neighbours are 1 Mo at 3.44 Å."}]}, {"charge": 1, "method": "HSE06", "net_spin_μB": 1, "structure": "One Si lies 0.60 Å outwards and 0.79 Å sideways from a site of S, with 2 S at 2.49 Å and 2 Mo at 2.73 Å. From it, that site's other neighbours are 1 Mo at 3.34 Å.", "largest_moments_μB": ["Mo 0.40", "Mo 0.39", "Si 0.09", "Mo -0.05"], "Bader_charges_e": ["Si +0.53"], "one_electron_levels_in_the_gap_eV": {"HSE06": ["0.15: up, filled, 61% on Mo, 31% on S, 9% on Si", "1.21: up, empty, 62% on Mo, 29% on S, 10% on Si", "2.15: up, empty, 58% on Mo, 32% on S, 10% on Si", "1.25 (×2): down, empty, 59% on Mo, 29% on S, 12% on Si"], "r²SCAN+rVV10 with spin–orbit coupling": ["0.14: empty", "0.19: empty", "0.86: empty"]}, "charge_correction_eV": 0.77, "nearest_atoms": ["Si 0.00 0.00 2.09", "Mo -0.01 -2.54 -0.07", "Mo -1.59 0.11 -0.13", "Mo 1.57 0.11 -0.13", "S 1.53 1.87 1.54", "S -1.55 1.87 1.53", "S -1.56 -3.44 1.50", "S 1.54 -3.44 1.50", "S -3.11 -0.78 1.48", "S 3.09 -0.78 1.48", "S -0.01 -0.78 -1.65", "Mo -0.01 2.82 -0.04"], "next_states_found": [{"higher_by_eV": {"HSE06": 0.05}, "net_spin_μB": 1, "structure": "One Si lies 0.72 Å outwards and 0.94 Å sideways from a site of S, with 2 S at 2.40 and 2.42 Å and 1 Mo at 2.54 Å. From it, that site's other neighbours are 2 Mo at 3.25 and 3.38 Å."}, {"higher_by_eV": {"HSE06": 0.1}, "net_spin_μB": 3, "structure": "One Si lies 0.18 Å outwards from a site of S, with 3 Mo at 2.53 Å."}]}, {"charge": 0, "method": "HSE06", "net_spin_μB": 0, "structure": "One Si lies 0.29 Å inwards from a site of S, with 3 Mo at 2.35 Å.", "Bader_charges_e": ["Si +0.49"], "one_electron_levels_in_the_gap_eV": {"HSE06": ["1.49: empty, 47% on Si, 29% on Mo, 24% on S"], "r²SCAN+rVV10 with spin–orbit coupling": ["0.96 (×2): empty"]}, "nearest_atoms": ["Si 0.00 0.00 1.27", "Mo 0.00 -1.97 -0.01", "Mo -1.71 0.98 -0.01", "Mo 1.71 0.98 -0.01", "S 0.00 0.00 -1.40", "S 1.60 -2.77 1.56", "S 3.20 0.00 1.56", "S -1.60 -2.77 1.56", "S -1.60 2.77 1.56", "S 1.60 2.77 1.56", "S -3.20 0.00 1.56"], "next_states_found": [{"higher_by_eV": {"HSE06": 0.13}, "net_spin_μB": 2, "structure": "One Si lies 0.08 Å outwards and 0.11 Å sideways from a site of S, with 3 Mo at 2.45 (×2) and 2.56 Å."}, {"higher_by_eV": {"HSE06": 0.22}, "net_spin_μB": 0, "structure": "One Si lies 0.07 Å outwards and 0.11 Å sideways from a site of S, with 3 Mo at 2.44 (×2) and 2.56 Å. Its moments are opposed (a broken-symmetry state), so this isn't a true gap between multiplets."}]}, {"charge": -1, "method": "HSE06", "net_spin_μB": 1, "structure": "One Si lies on a site of S, with 3 Mo at 2.45 Å.", "largest_moments_μB": ["Si 0.60", "Mo 0.07", "Mo 0.07", "Mo 0.07"], "Bader_charges_e": ["Si +0.26"], "one_electron_levels_in_the_gap_eV": {"HSE06": ["0.20 (×3): up, filled, 57% on Mo, 26% on S, 17% on Si", "0.28 (×2): down, filled, 61% on Mo, 27% on S, 12% on Si", "2.00: down, empty, 46% on Si, 32% on Mo, 23% on S"], "r²SCAN+rVV10 with spin–orbit coupling": ["0.15: filled", "0.19: filled", "0.23 (×2): filled", "0.29: filled", "1.58: empty"]}, "charge_correction_eV": 0.75, "nearest_atoms": ["Si 0.00 0.00 1.54", "Mo 0.00 -1.87 -0.04", "Mo -1.62 0.93 -0.04", "Mo 1.62 0.93 -0.04", "S 0.00 0.00 -1.54", "S 1.57 -2.72 1.53", "S 3.14 0.00 1.53", "S -1.57 2.72 1.53", "S 1.57 2.72 1.53", "S -3.14 0.00 1.53", "S -1.57 -2.72 1.53"]}, {"charge": -2, "method": "HSE06", "net_spin_μB": 0, "structure": "One Si lies 0.23 Å outwards from a site of S, with 3 Mo at 2.56 Å.", "Bader_charges_e": ["Si +0.11"], "one_electron_levels_in_the_gap_eV": {"HSE06": ["0.09: filled, 57% on Mo, 42% on S", "0.73 (×2): filled, 55% on Mo, 27% on S, 17% on Si", "1.03: filled, 53% on Si, 29% on Mo, 18% on S"], "r²SCAN+rVV10 with spin–orbit coupling": ["0.10 (×2): filled", "0.69 (×4): filled", "1.00 (×2): filled"]}, "charge_correction_eV": 3.13, "nearest_atoms": ["Si 0.00 0.00 1.74", "Mo 0.00 -1.82 -0.06", "Mo 1.58 0.91 -0.06", "Mo -1.58 0.91 -0.06", "S 1.56 -2.69 1.52", "S 3.11 0.00 1.52", "S 1.56 2.70 1.52", "S -1.56 2.70 1.52", "S -3.11 0.00 1.52", "S -1.56 -2.69 1.52", "S 0.00 0.00 -1.59"]}], "lowest_neutral_shapes_of_the_search": [{"method": "r²SCAN+rVV10, roughly, in the small cell", "above_the_lowest_eV": 0.0, "net_spin_μB": 0, "structure": "One Si lies 0.28 Å inwards from a site of S, with 3 Mo at 2.36 Å."}, {"method": "r²SCAN+rVV10, roughly, in the small cell", "above_the_lowest_eV": 0.07, "net_spin_μB": 2, "structure": "One Si lies 0.08 Å outwards and 0.10 Å sideways from a site of S, with 3 Mo at 2.46 (×2) and 2.56 Å."}, {"method": "r²SCAN+rVV10, roughly, in the small cell", "above_the_lowest_eV": 0.29, "net_spin_μB": 2, "structure": "One Si lies 0.43 Å outwards and 0.05 Å sideways from a site of S, with 3 Mo at 2.69 and 2.73 (×2) Å."}, {"method": "r²SCAN+rVV10, roughly, in the small cell", "above_the_lowest_eV": 0.46, "net_spin_μB": 0, "structure": "One Si lies 0.42 Å outwards and 0.30 Å sideways from a site of S, with 3 Mo at 2.65 (×2) and 2.87 Å."}], "run_times": ["r²SCAN+rVV10 single point in our DFT code (48 atoms): 16 s on 4 vCPUs (AMD EPYC).", "r²SCAN+rVV10 rough relaxations of the search, up to eight in turn, in our DFT code, 20 runs (48 atoms): 31 to 935 s each on 4 vCPUs (AMD EPYC, Intel Xeon).", "relaxations with a learned potential, and not DFT (48 atoms): 6 s on one shared H100.", "relaxations with the learned potential PET-MAD, and not DFT (48 atoms): 129 s on 16 vCPUs (AMD EPYC).", "r²SCAN+rVV10 single point in our DFT code, 7 runs (108 atoms): 21 to 81 s each on 16 vCPUs (AMD EPYC, Intel Xeon).", "r²SCAN+rVV10 relaxation in our DFT code, 14 runs (108 atoms): 32 to 213 s each on 16 vCPUs (AMD EPYC, Intel Xeon).", "HSE06 single point in our DFT code (108 atoms): 13 s on one H200.", "HSE06 relaxation in our DFT code, 5 runs (108 atoms): 144 to 523 s each on 16 vCPUs (AMD EPYC, Intel Xeon).", "HSE06 relaxation in our DFT code, 5 runs (108 atoms): 11 to 25 s each on one H100.", "HSE06 relaxation in our DFT code, 8 runs (108 atoms): 12 to 18 s each on one H200.", "HSE06 search for a lower electronic state in our DFT code, 3 runs (108 atoms): 908 to 2,471 s each on 16 vCPUs (AMD EPYC, Intel Xeon).", "r²SCAN+rVV10 search for a lower electronic state in our DFT code, 8 runs (108 atoms): 121 to 371 s each on 16 vCPUs (AMD EPYC, Intel Xeon).", "screened hybrid single point in our DFT code (108 atoms): 22 s on one H200.", "screened hybrid single point with a search for a lower electronic state in our DFT code (108 atoms): 804 s on 32 vCPUs (Intel Xeon).", "rev-vdW-DF2 single point in our DFT code (108 atoms): 21 s on 16 vCPUs (AMD EPYC).", "rev-vdW-DF2 relaxation with a search for a lower electronic state in our DFT code, 5 runs (108 atoms): 40 to 130 s each on 16 vCPUs (AMD EPYC, Intel Xeon).", "r²SCAN+rVV10 spin–orbit single point in our DFT code (108 atoms): 10 s on one H200.", "r²SCAN+rVV10 spin–orbit single point with a search for a lower electronic state in our DFT code (108 atoms): 146 s on 32 vCPUs (AMD EPYC).", "HSE06 search for a lower electronic state in our DFT code, 4 runs (108 atoms): 26 to 38 s each on one H200.", "screened hybrid single point with a search for a lower electronic state in our DFT code, 4 runs (108 atoms): 28 to 69 s each on one H200.", "r²SCAN+rVV10 spin–orbit single point with a search for a lower electronic state in our DFT code, 4 runs (108 atoms): 15 to 28 s each on one H200."]}